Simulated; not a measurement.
{"film": "amorphous In–Ga–Zn oxide (In:Ga:Zn = 2:3:1)", "defect": "one added H", "series": "Added H atoms in amorphous In–Ga–Zn oxide (In:Ga:Zn = 2:3:1), from site to site", "method": "Plane-wave PAW DFT in our DFT code, at the one k-point (¼, ¼, ¼) and at the film's own fixed lattice. r²SCAN found the structures, with the middle of a smooth cutoff at 330 eV in the searches and then at 540 eV. HSE06, DD-PBE0 and HISS are single points at those structures, at 510 eV. DD-PBE0 has 1/ε∞ = 0.282 of exact exchange, by the film's calculated ε∞, and HISS is a double range-separated hybrid. An even number of electrons was relaxed without spin, and then tested for a lower magnetic state in r²SCAN, but in the hybrids only at saddles with a narrow gap. \"HSE06, relaxed\" is no single point, but has each structure converged again in HSE06. At each charge DFT relaxed starting structures about the site, and for a full shell that stayed there a learned potential proposed more. The lowest form at the site was taken, which needn't be the lowest in the cell. Where hops were searched, it then settled, step by step, into any lower minimum that it reaches with its electrons kept, either over less than 0.2 eV or, if that minimum is no hop away, by a way no higher than its lowest hop. Values are for the settled form unless they say otherwise. H was searched throughout one sphere, of radius 3.5 Å about an O, so its forms lie at different places. At +1 it's a hydroxyl. At −1 it was searched as H⁻ on metal, and separately as a hydroxyl beside two electrons that metals trap within 4.2 Å of the H, and a level takes the lower of those in each method unless it says otherwise. That second search mostly began by drawing two metals together as the O between them made way. It had no learned potential, hops or settling, so how fast its form arises is unknown, and charge 0 wasn't started from it. A hop moves an O or H by over 1.5 Å to another site, or changes what an H is bonded to. It keeps any trapped electrons at every minimum and saddle on its way, and in r²SCAN has a barrier back of at least 0.15 eV. Its barrier is r²SCAN's highest saddle over the start, with no zero-point energy or correction for images. Where it has several, those within 0.1 eV of that one were tested too, and some lower ones, as where its prefactor is large. Its rate adds the waiting time over any of them that lengthens the wait by a quarter or more in some method. An untested one may still be the slowest. A rate is along that one way, and counts no time in any minimum but the start. A hop's end may fall further. A single hop may be undone, so these aren't the activation energies of diffusion. Climbing-image nudged elastic bands (NEBs) ran towards the likeliest neighbouring minima. A saddle was sought at each hump, and any that converged was relaxed down both sides, until saddles, or NEBs with no hump, joined the two ends, or a few rounds had run. The lowest hops found are given, with each sort of end in turn. Rates are from harmonic transition-state theory with quantum modes and no thermal expansion, times Skodje and Truhlar's tunnelling factor for a parabolic barrier. A prefactor is one saddle's rate divided by exp(−barrier/kT), so it includes the zero-point energy, which the barrier leaves out. Every method's rate has r²SCAN's prefactor, in which any other mode within 15 cm⁻¹ of zero counts as 15. The modes are the whole cell's, at the lower cutoff. Structures and charges are r²SCAN's. In, Ga and Zn count as bonded to O within 2.65, 2.35 and 2.5 Å, and to H within 2.45, 2.2 and 2.25. A bond to O is broken or made if it passes that by 0.15 Å on both sides. Coordinates are in Å from the O, the vacant site, the H or the middle of two H.", "film's_making": "The film is modelled by 8 cubic, periodic and stoichiometric cells of 174 atoms, with no surface and no hydrogen of their own. A learned potential cooled each from a melt, at 10 K/ps from 1,900 to 700 K, at no pressure. r²SCAN relaxed the cells to zero pressure, though a cube keeps a shear stress of about 1 GPa, and aged them: it put a vacancy (neutral, and +2) or a proton at each O, or a hydride beside each metal atom, relaxed, undid that and relaxed again, and kept any form that was over 0.04 eV lower with no O–O or metal–metal bond. A wider search can still find lower ones. A sputtered or ALD film isn't made so, and its structure may differ.", "known_errors": "At 34 sites r²SCAN's search was repeated with twice the effort and another seed. Of their 50 lowest barriers, 37 stayed within 0.05 eV. The rest moved by a median of 24%, and three several-fold, mostly as the defect began in another form. At the full cutoff and with opposite finite differences, 12 hops' r²SCAN prefactors moved by 0.08 of a decade (root mean square; 20%), but the harmonic approximation itself wasn't tested. Converged again in cells eight times as large, in r²SCAN at the lower cutoff, 61 barriers moved by 0.10 eV (root mean square; 12% of their mean), and most where the defect rearranges the film widely. Nine more had saddles whose filled level lay over r²SCAN's conduction edge or within 0.3 eV of it, and at least four of those ionised. Even with their electrons kept at the defect, the nine fell by 25% on average (17% in HSE06 at those structures), and two by over 75%. At the same structures, 31 r²SCAN barriers differed in VASP by 0.05 eV (root mean square; 6%). Against the RPA at the same structures, 36 barriers of defects with H were on average 12% lower in r²SCAN, and 7 to 8% in HSE06 and DD-PBE0, while HISS's scattered by 12%. For 24 of bare vacancies, the root mean square difference was 5% in HSE06 and DD-PBE0, 10% in r²SCAN and 14% in HISS. ", "lab_check": "We found no measurement of single hops in a film, or of H⁻'s, so only H⁺'s long-range diffusion was tested. For H⁺ in crystalline In₂O₃, HSE06's diffusivity at 450 °C was 6 times the measured one, within our bar of 30 times, but its activation energy was 44% (0.21 eV) too high, which misses our bar of 25%. In amorphous InGaZnO₄, HSE06's diffusivity (a geometric mean of eight cells) was off from four measured ones by a factor of 12 (from the logarithms' root mean square), within the bar of 30, being about 12 times too low at 100 °C and 19 times too high at 400. Its activation energy was 54% (0.44 eV) over the slope through those four, which misses the bar of 25%, and the other methods' were 46 to 68% over. The search was widened after the first comparison, in which HSE06 had a factor of 14 and 61%. The four are from one study, by way of a later paper's figure, of films rich in H whose ratio we took to be 1:1:1, and don't lie on one line: deuterium's slope up to 200 °C is 0.89 eV, and H's from 300 °C is 1.29. In crystalline ZnO, where we set no bar as measured slopes disagree, HSE06's diffusivity at 300 °C was about 85 times two measured ones, which traps may lower. Models of films' anneals and transistors' drift that were built on like calculations have missed their tests against measurements.", "cell": {"atoms": "In24 Ga36 Zn12 O102", "side_Å": 12.98, "film's_density_g/cm³": 5.81}, "site": "cell 2, site 132, an O that was chosen at random, apart from its cell's others", "charges": [{"charge": "+1", "start": {"hydrogen_is": "a hydroxyl", "hydrogen": [{"nearest_O_Å": 1.0, "next_O_Å": 1.71, "between_those_O_Å": 2.69, "nearest_O's_metals": "Ga at 1.85 Å (4 O), In at 2.21 Å (6 O)", "Bader_charge_e": 0.63}]}, "search": "17 relaxations at neighbouring places, 29 NEBs and 17 saddles", "hops": [{"hop": "the proton moves to another O", "saddles_on_the_way": 1, "H_moves_Å": [1.99], "film's_change": {"furthest_move": "Ga by 1.29 Å", "move_over_0.5_Å": "1 Ga", "bonds_broken": "2 Ga–O", "bonds_made": "1 In–O and 1 Ga–O"}, "saddle": {"its_unstable_mode_moves_most": "H", "hydrogen": [{"nearest_O_Å": 1.131, "next_O_Å": 1.33, "between_those_O_Å": 2.45, "nearest_O's_metals": "Ga at 1.79 Å (4 O), In at 2.17 Å (6 O)", "Bader_charge_e": 0.63}], "atoms_within_3.5_Å_of_the_moving_H_xyz": "H 0.00 0.00 0.00; O 0.95 0.56 0.25; O -1.16 -0.51 -0.39; Ga 1.66 0.56 -1.40; Zn -1.99 -0.42 1.32; O -0.99 0.90 2.45; O 0.48 -1.72 2.17; In 0.70 2.11 1.74; O 1.56 -0.99 -2.37; In -1.86 -1.95 -1.65; O 1.05 2.00 -2.32; O -0.12 3.27 0.20; Ga -0.36 2.90 -1.52; O -2.03 2.17 -1.77", "imaginary_wavenumber_cm⁻¹": 330}, "end": {"hydrogen_is": "a hydroxyl", "hydrogen": [{"nearest_O_Å": 0.984, "next_O_Å": 1.87, "between_those_O_Å": 2.8, "nearest_O's_metals": "Zn at 1.96 Å (4 O), In at 2.08 Å (5 O)", "Bader_charge_e": 0.62}]}, "end_over_the_start_eV": {"r²SCAN": 1.28, "HSE06": 1.37, "DD-PBE0": 1.39, "HISS": 1.47, "HSE06, relaxed": 1.37}, "barrier_eV": {"r²SCAN": 1.52, "HSE06": 1.65, "DD-PBE0": 1.68, "HISS": 1.83, "HSE06, relaxed": 1.66}, "barrier's_range_across_methods": {"eV": 0.32, "percent_of_their_mean": 19}, "zero-point_change_eV": -0.14, "rates": {"100 °C": {"prefactor_THz": 560.0, "log10_of_the_rate_per_second": {"r²SCAN": -5.7, "HSE06": -7.5, "DD-PBE0": -7.9, "HISS": -10.0, "HSE06, relaxed": -7.6}, "range_in_decades": 4.3, "H's_rate_over_D's": 2.9}, "250 °C": {"prefactor_THz": 210.0, "log10_of_the_rate_per_second": {"r²SCAN": -0.3, "HSE06": -1.5, "DD-PBE0": -1.9, "HISS": -3.3, "HSE06, relaxed": -1.6}, "range_in_decades": 3.0, "H's_rate_over_D's": 2.1}, "400 °C": {"prefactor_THz": 130.0, "log10_of_the_rate_per_second": {"r²SCAN": 2.7, "HSE06": 1.8, "DD-PBE0": 1.5, "HISS": 0.4, "HSE06, relaxed": 1.7}, "range_in_decades": 2.4, "H's_rate_over_D's": 1.8}}}, {"hop": "the proton moves to another O", "saddles_on_the_way": 2, "H_moves_Å": [3.47], "film's_change": {"furthest_move": "Ga by 1.06 Å", "move_over_0.5_Å": "1 Ga, 2 O and 1 Zn", "bonds_broken": "2 Ga–O", "bonds_made": "1 Ga–O and 1 Zn–O"}, "saddle": {"its_unstable_mode_moves_most": "H", "hydrogen": [{"nearest_O_Å": 1.167, "next_O_Å": 1.35, "between_those_O_Å": 2.37, "nearest_O's_metals": "Ga at 1.89 Å (4 O), Ga at 2.07 Å (5 O), Ga at 2.10 Å (4 O)", "Bader_charge_e": 0.6}], "atoms_within_3.5_Å_of_the_moving_H_xyz": "H 0.00 0.00 0.00; O -0.58 0.14 -1.00; O -0.09 -0.68 1.17; Ga -1.17 -1.59 0.03; Ga -1.88 1.40 -0.43; O -1.61 1.75 1.29; O 2.29 -1.36 -0.47; In -0.74 0.57 2.78; O -0.43 -2.72 -1.21; Ga -0.13 0.28 -3.01; O 1.68 0.80 -2.47; O 0.31 3.36 -0.47; O 0.91 2.02 2.65; Zn 1.76 2.59 -1.55", "imaginary_wavenumber_cm⁻¹": 1111}, "end": {"hydrogen_is": "a hydroxyl", "hydrogen": [{"nearest_O_Å": 0.975, "next_O_Å": 2.38, "between_those_O_Å": 2.78, "nearest_O's_metals": "Ga at 1.93 Å (4 O), Ga at 2.14 Å (5 O), Ga at 2.15 Å (4 O)", "Bader_charge_e": 0.61}]}, "end_over_the_start_eV": {"r²SCAN": 1.3, "HSE06": 1.27, "DD-PBE0": 1.26, "HISS": 1.29, "HSE06, relaxed": 1.28}, "barrier_eV": {"r²SCAN": 1.62, "HSE06": 1.58, "DD-PBE0": 1.59, "HISS": 1.65, "HSE06, relaxed": 1.59}, "barrier's_range_across_methods": {"eV": 0.07, "percent_of_their_mean": 4}, "zero-point_change_eV": -0.09, "rates": {"100 °C": {"prefactor_THz": 120.0, "log10_of_the_rate_per_second": {"r²SCAN": -7.9, "HSE06": -7.3, "DD-PBE0": -7.4, "HISS": -8.2, "HSE06, relaxed": -7.5}, "range_in_decades": 0.9, "H's_rate_over_D's": 4.7}, "250 °C": {"prefactor_THz": 36.0, "log10_of_the_rate_per_second": {"r²SCAN": -2.1, "HSE06": -1.7, "DD-PBE0": -1.8, "HISS": -2.3, "HSE06, relaxed": -1.8}, "range_in_decades": 0.6, "H's_rate_over_D's": 2.8}, "400 °C": {"prefactor_THz": 21.0, "log10_of_the_rate_per_second": {"r²SCAN": 1.2, "HSE06": 1.5, "DD-PBE0": 1.4, "HISS": 1.0, "HSE06, relaxed": 1.4}, "range_in_decades": 0.5, "H's_rate_over_D's": 2.2}}}, {"hop": "the proton moves to another O", "saddles_on_the_way": 3, "H_moves_Å": [4.05], "film's_change": {"furthest_move": "Ga by 1.26 Å", "move_over_0.5_Å": "2 Ga, 1 Zn and 3 O", "bonds_broken": "3 Ga–O", "bonds_made": "2 Ga–O and 1 Zn–O"}, "saddle": {"its_unstable_mode_moves_most": "H", "hydrogen": [{"nearest_O_Å": 1.248, "next_O_Å": 1.26, "between_those_O_Å": 2.4, "nearest_O's_metals": "Ga at 1.80 Å (4 O), In at 2.17 Å (6 O)", "Bader_charge_e": 0.6}], "atoms_within_3.5_Å_of_the_moving_H_xyz": "H 0.00 0.00 0.00; O 0.24 1.10 0.54; O -0.61 -1.10 0.08; In -1.49 0.22 1.53; Ga -1.55 -1.76 -1.34; Ga 0.60 2.63 -0.34; O -2.60 1.08 -0.06; O -1.38 -0.28 -2.48; O 1.61 -1.82 -1.80; Ga 2.53 -1.86 -0.15; O -0.51 -1.01 3.07; O 1.41 -2.85 0.92; Ga -2.62 0.91 -1.82; Ga 0.49 -2.40 2.39; O 3.39 -0.37 0.33; O 2.14 2.35 -1.34", "imaginary_wavenumber_cm⁻¹": 1287}, "end": {"hydrogen_is": "a hydroxyl", "hydrogen": [{"nearest_O_Å": 0.972, "next_O_Å": 2.42, "between_those_O_Å": 3.36, "nearest_O's_metals": "Ga at 1.86 Å (4 O), In at 2.28 Å (6 O)", "Bader_charge_e": 0.6}]}, "end_over_the_start_eV": {"r²SCAN": 0.81, "HSE06": 0.69, "DD-PBE0": 0.65, "HISS": 0.55, "HSE06, relaxed": 0.68}, "barrier_eV": {"r²SCAN": 1.66, "HSE06": 1.55, "DD-PBE0": 1.53, "HISS": 1.49, "HSE06, relaxed": 1.55}, "barrier's_range_across_methods": {"eV": 0.17, "percent_of_their_mean": 11}, "zero-point_change_eV": -0.07, "rates": {"100 °C": {"prefactor_THz": 140.0, "log10_of_the_rate_per_second": {"r²SCAN": -8.3, "HSE06": -6.7, "DD-PBE0": -6.5, "HISS": -5.9, "HSE06, relaxed": -6.8}, "range_in_decades": 2.4, "H's_rate_over_D's": 7.3}, "250 °C": {"prefactor_THz": 35.0, "log10_of_the_rate_per_second": {"r²SCAN": -2.5, "HSE06": -1.4, "DD-PBE0": -1.2, "HISS": -0.8, "HSE06, relaxed": -1.4}, "range_in_decades": 1.7, "H's_rate_over_D's": 3.3}, "400 °C": {"prefactor_THz": 19.0, "log10_of_the_rate_per_second": {"r²SCAN": 0.9, "HSE06": 1.7, "DD-PBE0": 1.8, "HISS": 2.2, "HSE06, relaxed": 1.7}, "range_in_decades": 1.3, "H's_rate_over_D's": 2.5}}}]}, {"charge": "−1", "start": {"hydrogen_is": "H on metal", "hydrogen": [{"nearest_O_Å": 2.464, "its_metals": "Ga at 1.78 Å (5 O), In at 1.99 Å (5 O)", "Bader_charge_e": -0.46}]}, "search": "22 relaxations at neighbouring places, 13 NEBs and 23 saddles", "ionising": "It can give electrons to the conduction band, as it becomes a hydroxyl. In r²SCAN the lowest such way found has its top 1.40 eV over the start. That is only an upper bound, and has no rate, since the band lies well over its true edge at this k-point.", "hops": [{"hop": "H moves among the metals", "saddles_on_the_way": 2, "H_moves_Å": [2.22], "film's_change": {"furthest_move": "O by 1.86 Å", "move_over_0.5_Å": "6 O, 2 Ga and 1 Zn", "bonds_broken": "3 In–O and 1 Ga–O", "bonds_made": "3 In–O and 3 Ga–O"}, "saddle": {"its_unstable_mode_moves_most": "H", "hydrogen": [{"nearest_O_Å": 2.319, "its_metals": "In at 1.70 Å (4 O)", "Bader_charge_e": -0.28}], "atoms_within_3.5_Å_of_the_moving_H_xyz": "H 0.00 0.00 0.00; In -0.31 -1.66 -0.17; O 1.08 0.99 1.80; O -0.34 2.74 0.05; Ga 2.67 0.70 0.95; O 2.84 -0.72 -0.31; O -2.86 0.76 0.21; Zn -0.04 0.03 3.02; In -1.70 2.14 1.42; O 1.11 -2.46 -1.55; O -1.66 -1.86 -1.92; O -1.93 -2.37 0.98; Ga 2.21 -0.98 -2.16; O 0.76 -0.40 -3.25; O -1.94 0.59 2.73; O 2.74 2.13 -0.30", "imaginary_wavenumber_cm⁻¹": 37}, "end": {"hydrogen_is": "H on metal", "hydrogen": [{"nearest_O_Å": 2.397, "its_metals": "In at 1.74 Å (4 O), Zn at 1.99 Å (4 O)", "Bader_charge_e": -0.36}]}, "end_over_the_start_eV": {"r²SCAN": 0.48, "HSE06": 0.6, "DD-PBE0": 0.65, "HISS": 0.87}, "barrier_eV": {"r²SCAN": 0.74, "HSE06": 0.78, "DD-PBE0": 0.79, "HISS": 0.87, "HSE06, relaxed": 0.78}, "barrier's_range_across_methods": {"eV": 0.13, "percent_of_their_mean": 16}, "zero-point_change_eV": -0.05, "rates": {"100 °C": {"prefactor_THz": 58.0, "log10_of_the_rate_per_second": {"r²SCAN": 3.7, "HSE06": 3.3, "DD-PBE0": 3.0, "HISS": 2.0, "HSE06, relaxed": 3.3}, "range_in_decades": 1.7, "H's_rate_over_D's": 1.1}, "250 °C": {"prefactor_THz": 49.0, "log10_of_the_rate_per_second": {"r²SCAN": 6.5, "HSE06": 6.2, "DD-PBE0": 6.0, "HISS": 5.3, "HSE06, relaxed": 6.2}, "range_in_decades": 1.2, "H's_rate_over_D's": 1.0}, "400 °C": {"prefactor_THz": 47.0, "log10_of_the_rate_per_second": {"r²SCAN": 8.1, "HSE06": 7.9, "DD-PBE0": 7.7, "HISS": 7.1, "HSE06, relaxed": 7.9}, "range_in_decades": 1.0, "H's_rate_over_D's": 1.0}}, "notes": ["At the end, relaxing in HSE06 led to another structure, with a move of 0.6 Å, so that has no value.", "In HISS there is little or no barrier back, so the end wouldn't last."]}, {"hop": "H moves among the metals", "saddles_on_the_way": 1, "H_moves_Å": [2.35], "film's_change": {"furthest_move": "O by 2.07 Å", "move_over_0.5_Å": "5 O and 1 In", "bonds_broken": "1 In–O", "bonds_made": "1 In–O and 1 Ga–O"}, "saddle": {"its_unstable_mode_moves_most": "H", "hydrogen": [{"nearest_O_Å": 2.172, "its_metals": "In at 1.71 Å (4 O), Ga at 1.88 Å (5 O)", "Bader_charge_e": -0.38}], "atoms_within_3.5_Å_of_the_moving_H_xyz": "H 0.00 0.00 0.00; In -0.83 -0.65 1.35; Ga 1.61 -0.16 -0.95; O 0.16 0.36 -2.14; O 2.15 0.13 0.99; O -2.27 -0.98 -0.58; Ga -1.42 -0.62 -2.19; O -0.02 0.81 2.67; O 1.92 -2.00 -0.53; Ga 1.71 1.43 2.22; O 0.25 -2.44 2.11; O 2.79 1.33 -1.39; Ga 1.28 -3.12 0.69", "imaginary_wavenumber_cm⁻¹": 67}, "end": {"hydrogen_is": "H on metal", "hydrogen": [{"nearest_O_Å": 2.41, "its_metals": "In at 1.84 Å (4 O), Ga at 2.01 Å (4 O)", "Bader_charge_e": -0.46}]}, "end_over_the_start_eV": {"r²SCAN": 0.47, "HSE06": 0.44, "DD-PBE0": 0.45, "HISS": 0.51, "HSE06, relaxed": 0.42}, "barrier_eV": {"r²SCAN": 0.93, "HSE06": 0.91, "DD-PBE0": 0.93, "HISS": 1.02, "HSE06, relaxed": 0.9}, "barrier's_range_across_methods": {"eV": 0.12, "percent_of_their_mean": 13}, "zero-point_change_eV": -0.03, "rates": {"100 °C": {"prefactor_THz": 31.0, "log10_of_the_rate_per_second": {"r²SCAN": 0.9, "HSE06": 1.2, "DD-PBE0": 0.9, "HISS": -0.3, "HSE06, relaxed": 1.3}, "range_in_decades": 1.6, "H's_rate_over_D's": 0.9}, "250 °C": {"prefactor_THz": 32.0, "log10_of_the_rate_per_second": {"r²SCAN": 4.5, "HSE06": 4.7, "DD-PBE0": 4.5, "HISS": 3.7, "HSE06, relaxed": 4.8}, "range_in_decades": 1.1, "H's_rate_over_D's": 0.9}, "400 °C": {"prefactor_THz": 33.0, "log10_of_the_rate_per_second": {"r²SCAN": 6.6, "HSE06": 6.7, "DD-PBE0": 6.5, "HISS": 5.9, "HSE06, relaxed": 6.8}, "range_in_decades": 0.9, "H's_rate_over_D's": 1.0}}}]}], "note_on_the_runs": "A run of rough relaxations has up to four, with the time of all and the steps of the longest.", "run_times": ["rough r²SCAN relaxations of a search, in our DFT code, 11 runs (175 atoms): 135 to 1,498 s each on 4 vCPUs (AMD EPYC, Intel Xeon).", "rough r²SCAN bands, with their saddles and descents, in our DFT code, 42 runs (175 atoms): 91 to 3,752 s each on 8 vCPUs (AMD EPYC, Intel Xeon).", "r²SCAN saddle search and single point, in our DFT code, 6 runs (175 atoms): 252 to 409 s each on 8 vCPUs (AMD EPYC, Intel Xeon).", "single points in HSE06, DD-PBE0, HISS, with the search for lower states, in our DFT code, 6 runs (175 atoms): 695 to 2,944 s each on 16 vCPUs (AMD EPYC, Intel Xeon).", "HSE06 saddle search and single point, in our DFT code, 3 runs (175 atoms): 773 to 3,016 s each on 16 vCPUs (AMD EPYC, Intel Xeon).", "r²SCAN relaxation and single point, in our DFT code, 5 runs (175 atoms): 227 to 341 s each on 8 vCPUs (AMD EPYC, Intel Xeon).", "single points in HSE06, DD-PBE0, HISS, with the search for lower states, in our DFT code, 4 runs (175 atoms): 43 to 50 s each on one H100.", "HSE06 relaxation and single point, in our DFT code, 3 runs (175 atoms): 24 to 25 s each on one H100.", "the whole cell's rough r²SCAN force constants, by finite differences, in our DFT code, 7 runs (175 atoms): 13,010 to 25,740 s each on 4 vCPUs (AMD EPYC, Intel Xeon).", "HSE06 saddle search and single point, in our DFT code, 2 runs (175 atoms): 32 to 37 s each on one H100.", "HSE06 relaxation and single point, in our DFT code, 2 runs (175 atoms): 465 to 557 s each on 16 vCPUs (AMD EPYC)."]}